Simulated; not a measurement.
{"formula": "MnGeOTe", "space_group": "P2_1/m", "property": "electronic permittivity and Born charges", "method": {"name": "HSE06 perturbation theory, with the ions held, on the structure from r²SCAN, in its magnetic order", "program": "dft", "known_error": "In our tests of HSE06 on 15 magnetic insulators, beside four in which it gave no value or didn't finish, the electronic permittivity was typically 6% from the measured one, and no crystal's mean error was much over 10%, except in two compounds of Eu, whose values were 20 and 51% too high."}, "notes": ["The indices and the reflectance, at normal incidence, hold well below the gap and above the vibrations, and the polarisability is by Clausius and Mossotti's relation. A single permittivity is a mean over directions, and the single index and the reflectance follow from the mean electronic permittivity. The principal indices are listed lowest first, and the birefringence is their spread.", "Tensors have x along a and y in the plane of a and b, and a Born tensor is that of the atom at its site's listed position, with a row for each direction of the field.", "The values leave out spin–orbit coupling.", "The remaining notes are on the crystal's structure and ground state.", "r²SCAN can choose the wrong magnetic order, or give one to a crystal that really has none."], "caution": "Some of these results are doubtful; see the notes after them.", "values": {"electronic_permittivity": 9.39, "refractive_index": 3.06, "principal_refractive_indices": [2.831, 3.102, 3.245], "birefringence": 0.414, "reflectance_below_the_gap": 0.258, "electronic_polarisability_Å3_per_formula_unit": 13.5, "electronic_permittivity_tensor": [[9.55, 0, 0.32], [0, 10.5, 0], [0.32, 0, 8.08]], "born_charges_e": [{"site": "Mn", "mean": 2.38, "tensor": [[2.75, 0, -0.18], [0, 2.62, 0], [-0.09, 0, 1.76]]}, {"site": "Ge", "mean": 3.4, "tensor": [[2.65, 0, -0.11], [0, 4.33, 0], [-0.82, 0, 3.24]]}, {"site": "O", "mean": -3.29, "tensor": [[-2.51, 0, 0.39], [0, -4.05, 0], [1.03, 0, -3.29]]}, {"site": "Te", "mean": -2.49, "tensor": [[-2.89, 0, -0.11], [0, -2.9, 0], [-0.13, 0, -1.7]]}]}, "structure": {"cell": {"a": 4.084, "b": 3.831, "c": 9.794, "beta": 90.52}, "sites": [["Mn", "2e", 0.2202, 0.25, 0.1213], ["Ge", "2e", 0.1775, 0.25, 0.4048], ["O", "2e", 0.7887, 0.25, 0.5057], ["Te", "2e", 0.2698, 0.25, 0.8368]], "relaxed_in": "r²SCAN", "starting_structure": "a calculated one from the Open Quantum Materials Database"}, "ground_state": {"method": "r²SCAN", "program": "dft", "energy_above_hull_meV_per_atom": 256, "magnetic_order": "antiferromagnetic"}, "notes_on_the_results": {"notes": ["Where the gap without exact exchange is narrow or closed, as it is here, HSE06's electronic permittivity can be far off.", "The structure's stability wasn't tested in HSE06. In r²SCAN a vibration at Γ is imaginary, at 185i cm⁻¹.", "The remaining notes are on the crystal's structure and ground state.", "The crystal's relaxation began in space group P4/nmm with 8 atoms in the primitive cell, and didn't keep that symmetry.", "Another structure of this formula, one from OQMD in space group Pbca, lies 110 meV per atom below the crystal.", "Without a U, the gap in r²SCAN of a compound with moments on an open d shell can be several times too narrow."]}, "run_times": {"this_property": ["HSE06 single point (16 atoms, 30 k-points, spin-polarised): 84 s on 16 vCPUs (Intel Xeon).", "HSE06 DFPT permittivity and Born charges with their ground state (16 atoms, 30 k-points, further k-points of its own for the field's response, spin-polarised): 46 min on 32 vCPUs (Intel Xeon).", "Together these used 25 vCPU-hours."]}}